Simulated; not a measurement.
{"formula": "ZnGa4As4S", "space_group": "R3m", "property": "point defect", "of": {"defect": "N on S's site"}, "method": {"name": "HSE06 supercell at one k-point, with the atoms held where r²SCAN left them after a search in PBEsol, and corrected for its size", "program": "VASP 6.6.1, with our DFT code for the band gap and the permittivities, and pydefect 0.10.1 for the correction"}, "notes": ["Charges from +1 to −1 were calculated, in a supercell of 70 atoms whose images lie 10.5 Å apart. There, at one mean-value k-point, away from Γ, VASP relaxed ten defect structures with PBEsol, and then, with r²SCAN, the best at each charge that the defect held. A relaxation stops, often at its first step in the second functional, once it is predicted to gain under 4 meV more in the first or 8 meV in the second, and that gain is counted. One that runs out of steps may have up to 50 meV left. The size correction (after Kumagai and Oba) uses a static permittivity of 12.3 to 12.8 by axis.", "Only the nearest neighbours are listed, so longer bonds may be left out.", "A shallow level's depth isn't the hybrid's own, since the model takes its mass and permittivity from the study in r²SCAN."], "caution": "Some of these results are doubtful; see the notes after them.", "structure": {"cell": {"a": 3.977, "c": 48.6}, "sites": [["Zn", "3a", 0, 0, 0], ["Ga", "3a", 0, 0, 0.1994], ["Ga", "3a", 0, 0, 0.3978], ["Ga", "3a", 0, 0, 0.6003], ["Ga", "3a", 0, 0, 0.7985], ["As", "3a", 0, 0, 0.1486], ["As", "3a", 0, 0, 0.5496], ["As", "3a", 0, 0, 0.7477], ["As", "3a", 0, 0, 0.9505], ["S", "3a", 0, 0, 0.3501]], "relaxed_in": "r²SCAN", "starting_structure": "a calculated one, made by putting other elements into a structure from the Materials Project or the Crystallography Open Database and relaxing it with the learned potential PET-OMat"}, "values": {"host_band_gap_eV": 1.42, "stable_charges": [0, -1], "transition_levels": [{"charges": "0/-1", "above_valence_band_eV": 0.04, "below_conduction_band_eV": 1.39, "kind": "shallow acceptor"}]}, "ground_state": {"method": "r²SCAN", "program": "our DFT code", "energy_above_hull_meV_per_atom": 22, "magnetic_order": "none"}, "notes_on_the_results": {"notes": ["VASP then ran HSE06 on two of the defect's structures and on the perfect cell, with the atoms held. Those are the states that were stable in r²SCAN or might become so, and the hybrid hasn't tested any other charge. The valence-band top is the perfect cell's highest level, moved by r²SCAN's step from its k-point to the true top, and the gap of 1.4 eV is HSE06's by our DFT code.", "As the Fermi level rises through the gap, the defect's charge goes from 0 to −1. (0/−1) is shallow: no deeper state of its hole was found, and a hydrogen-like model with a calculated band mass of 0.43 free-electron masses binds it by roughly 0.037 eV. No positive state was found to be stable in the gap.", "Counting from the valence-band top, the study from r²SCAN's energies, in the same gap, has (0/−1) shallow, about 0.037 eV from the valence-band top by a hydrogen-like model.", "At a charge of −1, it has 1 Ga at 1.93 Å and 3 Zn at 2.03 Å, where S had 1 Ga at 2.32 Å and 3 Zn at 2.44 Å.", "In HSE06 some of the charge is in a band at a charge of 0, so that state is left out.", "These further numbers aren't settled. A state at a charge of 0 isn't counted, since some of the charge is in a band. If it is counted, then by HSE06's own states, at 0 and −1, (0/−1) lies 0.02 eV above the valence-band top. The energy of so spread a hole depends on the cell. At its one k-point, the perfect crystal's highest filled level lies 0.22 eV below the valence-band top, and the hole gains up to 0.08 eV by exchange with itself.", "The remaining notes are on the crystal's structure and ground state.", "At its size, the gap in r²SCAN is typically 20 to 40% too narrow, by our tests, and can be under half the real one."], "on_the_method": {"known_error": "Only two deep acceptors' levels were checked, which were 0.06 and 0.13 eV deeper than measured."}}, "run_times": {"this_property": ["Our DFT code, r²SCAN single point (10 atoms, 49 k-points): 7 s on 4 vCPUs (Intel Xeon 6975P-C).", "Our DFT code, HSE06 single point with band energies (10 atoms, 100 k-points, bands at 2 k-points): 1.9 min on 16 vCPUs (AMD EPYC).", "Our DFT code, r²SCAN single point with band energies (10 atoms, 100 k-points, bands at 4 k-points): 11 s on 4 vCPUs (AMD EPYC).", "Our DFT code, r²SCAN DFPT Γ-point phonons, permittivity and Born charges with their ground state (10 atoms, 121 k-points, 484-point k-mesh for the density and further k-points of its own for the field's response): 3.0 min on 16 vCPUs (AMD EPYC).", "pydefect, finite-size charge corrections, 10 runs: 2 s each on 4 vCPUs, summing to 20 s.", "Its runs, timed or not, include those on the perfect crystal, and the semilocal search for the defect's structures."]}}